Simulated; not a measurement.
{"material": "amorphous Si₈₁Sr₁₉ oxynitride with 56% N", "family": "silicate glasses and oxynitrides", "design": {"base": "Si", "second": "Sr", "second_percent": 19, "third": null, "third_percent": 0, "fourth": null, "fourth_percent": 0, "nitrogen": 56}, "nominal_atomic_percent": {"N": 32.8, "O": 25.77, "Si": 33.55, "Sr": 7.87}, "method": "The learned potential PET-MAD-S 1.6 cooled 6 melts of about 100 atoms (starting temperature 3700 to 4300 K) at 80 to 94 K/ps, with its pressure corrected to DFT's, to 45% of their starting temperature, and then to 300 K in a few ps. r²SCAN+rVV10 then relaxed each glass's atoms and volume at 0 K. Springs kept the hot anions from pairing. So fast a quench leaves more disorder than a real glass has, and the composition may really crystallise or unmix. VASP then calculated the cells in r²SCAN+rVV10 at one k-point, without spin. A cell counts as relaxed if no force is over 0.15 eV/Å. A learned potential proposes how the ions follow a strain or a field, and directions in which it slides are pinned. That can leave one cell's modulus a fifth too high. The moduli are Voigt's averages, an upper bound. Neighbours are counted within 1.32 times the cation's usual distance to its three nearest anions, and their means are over the cations. The mean bond length averages each kind of bond's median. The formation energy is from the elements' crystals and molecules, whose runs had their own cutoff and k-meshes, with no correction. The electrons' responses are plain r²SCAN's. The spectrum is of independent electrons on a finer mesh, with the empty bands raised by HSE06's shift. Tauc's line is fitted where α is 30,000 to 200,000 per cm, and no gap is given where it ends well below the cells' lowest transitions. The index is at 633 nm, from ε∞ in a finite field, with that spectrum's dispersion.", "check_against_measurements": {"summary": "Against measurements on dense films and bulk glasses of oxides and oxynitrides, this method's mean error, and its root-mean-square error in a change, were: density 1% low and 5% (45 cases); Young's modulus 18% low and 21% (29 cases); index 1% high and 3% (34 cases); dielectric constant κ 3% low and 37% (76 cases); Tauc gap 13% low and 23% (31 cases, and 1 with no value). Over amorphous materials of all sorts, they were 1% high and 2% for 50 bond lengths, and 1% high and 13% for 53 coordination numbers. No formation energy or thermal conductivity was compared.", "properties": {"density": {"bar": "met", "least_change_taken_as_resolved": "12%"}, "Young's modulus": {"bar": "missed, with an error in a change of 21% (23% among films), against a bar of 11% and 64% for predicting no change", "least_change_taken_as_resolved": "26%"}, "refractive index": {"bar": "missed, with an error in a change of 4.1% among films, against a bar of 3.5% and 19% for predicting no change", "least_change_taken_as_resolved": "7%"}, "dielectric constant κ": {"bar": "missed, with an error in a change of 37% (45% among films), against a bar of 15% and 90% for predicting no change", "least_change_taken_as_resolved": "45%"}, "Tauc gap": {"bar": "missed, with an error in a change of 23%, against a bar of 9% and 39% for predicting no change", "least_change_taken_as_resolved": "26%"}, "mean bond length": {"bar": "missed, with an error in a change of 2.7% among films, against a bar of 2% and 22% for predicting no change", "least_change_taken_as_resolved": "4%"}, "mean coordination number": {"bar": "missed, with an error in a change of 13% (15% among films), against a bar of 10% and 69% for predicting no change", "least_change_taken_as_resolved": "17%"}}}, "density_g_per_cm3": {"mean": 3.171, "standard_error": 0.018, "cells": 6}, "youngs_modulus_gpa": {"mean": 128.476, "standard_error": 4.157, "cells": 6}, "refractive_index": {"mean": 1.819, "standard_error": 0.001, "cells": 4}, "static_dielectric_constant": {"mean": 8.593, "standard_error": 0.202, "cells": 4}, "tauc_gap_ev": {"mean": 4.738, "standard_error": 0.152, "cells": 4}, "mean_coordination": {"mean": 4.512, "standard_error": 0.03, "cells": 6}, "mean_bond_length_angstrom": {"mean": 1.977, "standard_error": 0.01, "cells": 6}, "formation_energy_ev_per_atom": {"mean": -1.948, "standard_error": 0.012, "cells": 6}, "reuss_lower_bound_on_youngs_modulus_gpa": 120.524, "neighbours": {"N": {"Si": {"number": 2.587, "median_distance_angstrom": 1.727}, "Sr": {"number": 0.842, "median_distance_angstrom": 2.698}}, "O": {"Si": {"number": 1.897, "median_distance_angstrom": 1.656}, "Sr": {"number": 0.987, "median_distance_angstrom": 2.643}}, "Si": {"N": {"number": 2.522, "median_distance_angstrom": 1.727}, "O": {"number": 1.463, "median_distance_angstrom": 1.656}}, "Sr": {"N": {"number": 3.511, "median_distance_angstrom": 2.698}, "O": {"number": 3.255, "median_distance_angstrom": 2.643}}}, "spectrum": {"note": "Near and below the gap it includes the defect states that so fast a quench leaves.", "photon_energy_ev": [3.7, 4.2, 4.7, 5.2, 5.7, 6.2, 6.7, 7.2, 7.7], "epsilon_2": [0.005, 0.019, 0.077, 0.171, 0.333, 0.683, 1.067, 1.59, 2.071]}, "notes_on_the_results": {"remarks": ["HSE06's highest filled and lowest empty levels at Γ, which may be a defect's, lie 3.87, 4.37, 3.04, 4.07 eV apart in the cells. It puts the six levels on each side of the gap 0.92 eV further apart, on average, than r²SCAN does.", "Tauc's line is fitted to the cells' mean r²SCAN spectrum of independent electrons, raised by that much, where α is 30,000 to 200,000 cm⁻¹. α first reaches 10,000 cm⁻¹ at 4.75 eV and 100,000 cm⁻¹ at 6.20 eV.", "The cells' own indices are 1.820, 1.816, 1.818, 1.821, and those cells' mean density is 3.180 g/cm³."]}, "run_times": ["melt and quench on the learned potential PET-MAD-S 1.6 (with VASP's single points, to correct its pressure), 6 runs (97 to 104 atoms): 4,018 to 5,613 s each on 4 vCPUs (AMD EPYC).", "r²SCAN+rVV10 relaxation in VASP, 6 runs (97 to 104 atoms): 230 to 1,843 s each on 16 vCPUs (AMD EPYC, Intel Xeon).", "r²SCAN response to a field in VASP, 4 runs (99 to 104 atoms): 678 to 1,595 s each on 16 vCPUs (AMD EPYC, Intel Xeon).", "r²SCAN+rVV10 force constants in VASP, 4 runs (99 to 104 atoms): 420 to 611 s each on 16 vCPUs (AMD EPYC, Intel Xeon).", "r²SCAN+rVV10 elastic constants in VASP, 6 runs (97 to 104 atoms): 612 to 1,051 s each on 16 vCPUs (AMD EPYC, Intel Xeon).", "HSE06 levels in VASP, 4 runs (99 to 104 atoms): 110 to 238 s each on 16 vCPUs (AMD EPYC, Intel Xeon).", "r²SCAN optical spectrum in VASP, 4 runs (99 to 104 atoms): 435 to 900 s each on 16 vCPUs (AMD EPYC)."]}